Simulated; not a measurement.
{"formula": "Rb4CuAuP2", "space_group": "C2/m", "property": "orbital make-up of the electronic states", "method": {"name": "r²SCAN+rVV10, with Löwdin's projections of the states", "program": "our DFT code", "known_error": "In our tests on 61 crystals, our DFT code and VASP agreed within 0.05 eV on a centre and 1 point on a share nine times in ten, but another choice of orbitals often changes a share by 10 to 60% of itself, and typically moves a centre by 0.1 eV, or by 0.3 for an early metal's d and 0.7 for a metal's p."}, "notes": ["Our DFT code projects the states on free atoms' orbitals, made orthogonal by Löwdin's method, and our own script averages over energy, so counts and shares are approximate.", "A shell's centre is the mean energy of the middle 80% of its filled states, over all its element's atoms, and its marks are the means around their 10% and 90% points. Its count includes its share of the bonds, so a formally empty shell has one too.", "Energies are from the valence-band top, and states are counted down to −12 eV, or −17 for Rb 4p and P 3p. A shell may have gaps between its marks, so its centre is a mean and needn't be a level. Weight in a distant band can pull a mark far out, and the centre too.", "The shares of the highest filled and the lowest empty state are means over any states that are degenerate with them. Those within 0.3 eV can differ, since a flatter band nearby can outweigh that state.", "These states are calculated without spin–orbit coupling, which would split Au 5d and Rb 4p.", "The remaining notes are on the crystal's structure and ground state.", "The gap in r²SCAN+rVV10 is typically 20 to 30% too narrow, by our tests."], "caution": "Some of these results are doubtful; see the notes after them.", "values": {"filled_shells": {"Rb 4p": {"electrons_per_atom": 6.0, "centre_eV": -12.39, "lower_mark_eV": -12.8, "upper_mark_eV": -12.0}, "Cu 3d": {"electrons_per_atom": 9.8, "centre_eV": -2.15, "lower_mark_eV": -3.0, "upper_mark_eV": -1.2}, "Au 5d": {"electrons_per_atom": 9.7, "centre_eV": -4.13, "lower_mark_eV": -4.8, "upper_mark_eV": -2.9}, "P 3p": {"electrons_per_atom": 4.6, "centre_eV": -1.71, "lower_mark_eV": -4.3, "upper_mark_eV": -0.3}}, "shares_within_0.3_eV_of_the_valence_band_top_percent": {"P 3p": 67, "Cu 3d": 13, "Au 5d": 6, "the rest": 14}, "shares_within_0.3_eV_of_the_conduction_band_bottom_percent": {"P 3p": 6, "Cu 3d": 1, "the rest": 93}, "shares_of_the_highest_filled_state_percent": {"P 3p": 69, "Cu 3d": 13, "Au 5d": 7, "the rest": 12}, "shares_of_the_lowest_empty_state_percent": {"P 3p": 3, "the rest": 97}}, "structure": {"cell": {"a": 7.585, "b": 10.232, "c": 6.008, "beta": 91.18}, "sites": [["Rb", "8j", 0.144, 0.3304, 0.2523], ["Cu", "2a", 0, 0, 0], ["Au", "2c", 0, 0, 0.5], ["P", "4i", 0.2322, 0, 0.2336]], "relaxed_in": "r²SCAN+rVV10", "starting_structure": "a calculated one from the Open Quantum Materials Database"}, "ground_state": {"method": "r²SCAN+rVV10", "program": "our DFT code", "energy_above_hull_meV_per_atom": 0, "magnetic_order": "none"}, "notes_on_the_results": {"notes": ["The highest energy at which Rb 4p holds most of the states is −11.94 eV, and the next band begins 1.55 eV above that.", "The rest of the states lies in shells that aren't named, such as most elements' outer s, or in no orbital, as between the atoms. At the conduction-band bottom it is so large that the named shells are a poor description. Most metals' empty p shells aren't projected on, so their neighbours' counts and shares take in part of that weight."]}, "run_times": {"this_property": ["Our DFT code, r²SCAN+rVV10 single point with density of states (8 atoms, 4×4×4 k-mesh, 9×9×9 k-mesh for the density of states): 21 s on 16 vCPUs (Intel Xeon)."]}}